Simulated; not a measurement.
{"formula": "Sc3SnN", "space_group": "Cmmm", "property": "Bader charges", "method": {"name": "r²SCAN, with Bader's analysis of the density", "program": "our DFT code", "known_error": "In our tests on over 100 crystals, our DFT code's and VASP's mean charges of an element differed by 0.01 e in the median, and by about 0.3 e at most, in perchlorates, where our DFT code's match a calculation with all the electrons."}, "notes": ["Sites are numbered by element in the order of the structure's list, and are given only where an element's atoms differ by 0.05 e or more.", "A Bader charge is not an oxidation state: in a salt it's usually smaller, and in an alloy it also counts how the atoms share the space.", "Our own script averages the atoms' charges, and gives any maximum of the density on a bond between two like atoms of a non-metal or metalloid to those atoms.", "Electrons between the atoms, as in an electride, count as an atom's unless the density has a maximum there.", "The values leave out spin–orbit coupling."], "structure": {"cell": {"a": 6.253, "b": 13.197, "c": 4.356}, "sites": [["Sc", "4e", 0.25, 0.25, 0], ["Sc", "4g", 0.2373, 0, 0], ["Sc", "4j", 0, 0.1289, 0.5], ["Sn", "4j", 0, 0.3679, 0.5], ["N", "4i", 0, 0.128, 0]], "relaxed_in": "r²SCAN", "starting_structure": "a calculated one from the Alexandria database"}, "values": {"mean_charges_e": {"Sc": 1.38, "Sn": -2.07, "N": -2.06}, "charges_of_unlike_sites_e": {"Sc1": 1.49, "Sc2": 1.44, "Sc3": 1.19}, "mean_basin_volumes_Å3": {"Sc": 12.6, "Sn": 37.6, "N": 14.6}}, "ground_state": {"method": "r²SCAN", "program": "our DFT code", "energy_above_hull_meV_per_atom": 35, "magnetic_order": "none"}, "notes_on_the_results": {"notes": ["The remaining notes are on the crystal's structure and ground state.", "The crystal lies 35 meV per atom above another structure of this formula, one from OQMD in space group Pm-3m."]}, "run_times": {"this_property": ["Our DFT code, r²SCAN single point with Bader charges (10 atoms, 504 k-points): 56 s on 4 vCPUs (Intel Xeon)."]}}